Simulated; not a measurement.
{"material": "amorphous SiO₂/largely crystalline HfO₂ with an oxide layer of Ge, at 10.9×10¹⁴ cations/cm²", "family": "thinner and thicker dipole layers between amorphous silica and largely crystalline hafnia", "design": {"dopant": "Ge", "codopant": null, "share": 50, "cations": 12}, "added_cations_1e14_per_cm2": {"Ge": 10.88}, "method": "Learned potentials made this structure. NEP89 quenched the two films, and PET-MAD relaxed them, and then, with every mass set to 25 u, melted the middle of the stack at 5000 K, held it at 3200 K for 4.5 ps, cooled it to 1400 K in 9 ps and then to 100 K, and relaxed it. r²SCAN at 500 eV (PAW, Γ point, dipole correction) then relaxed it for up to 12 steps, towards 0.12 eV/Å. Atoms tagged 0 stayed where the potentials put them, and those tagged 2 moved as one body. The undoped stacks' and crystalline oxides' values were calculated beforehand in the DFT code, with the same PAW files. A threshold shift is the vacuum step of a blank, which is the same stack with a layer of HfO₂, less this stack's. The blank's layer has as many cations as this one. What HSE06 adds to the blank is taken from a blank with eight. No cell was tested for whether bonds still join the silica to the hafnia.", "check_against_measurements": "At this dose the method failed its check. With La, Al and Y, mean shifts from the blank were 0.37 V off, where predicting no shift gives 0.29, though the three came out in the measured order. From the stack with no layer, which wasn't the check's zero, they were 0.20 V off. The measured values were interpolated or scaled from other doses, and the other elements and quantities are unchecked at this one. No measured shift was compared for Ge.", "limits": "There is no silicon channel, gate metal or fixed charge, and the layer was put at the interface by hand. The potentials have no explicit long-range electrostatics. PET-MAD's energies favour large dipoles more than r²SCAN's do, so it probably exaggerates differences between layers. The slab's free faces can set its gap. The melt's height is fixed by an assumed volume for each oxide, which the added thickness mostly repeats.", "note": "This is one small glass. Its step scatters from glass to glass by 0.6 to 1.2 V, depending on the layer, so only the mean of many is a prediction. A state's shares are as the DFT code divides it among the atoms, and another division would give other shares.", "zero_of_the_shifts": "The blank only adds HfO₂ to HfO₂, which should shift nothing, yet its vacuum step lies 0.41 ± 0.05 V from that of the stack with no layer, for an unknown cause. So the zero of these shifts is unsure by about that much, and those from the blank were mostly more negative than the measured ones. This layer's mean shift is negative from the blank and positive from the stack with no layer, so the calculation doesn't show which way it moves a threshold.", "threshold_shift_of_all_cells_V": {"mean": -0.323, "standard_error": 0.074, "cells": 127, "mean_from_the_stack_with_no_layer": 0.088}, "r2SCAN": {"vacuum_step_hafnia_less_silica_eV": -1.357, "slab_gap_eV": 3.79, "highest_filled_state_shares": {"Si": 0.0, "O": 0.95, "Hf": 0.05, "Ge": 0.0}, "lowest_empty_state_shares": {"Si": 0.01, "O": 0.62, "Hf": 0.06, "Ge": 0.32}, "threshold_shift_V": -0.147, "largest_force_left_eV_per_angstrom": 0.334, "dopants": {"Ge": {"effective_coordination_number": 4.29, "oxygen_bond_angstrom": 1.78, "share_of_its_oxygens_on_Si": 0.17, "share_of_its_oxygens_on_Hf": 0.47}}, "Si_O_Si_bridges": 44, "oxygens_on_one_Si": 8, "O_O_bonds": 0}, "structure_from_the_learned_potentials": {"cell_angstrom": [10.5, 10.5, 31.0], "elements": "Si O Si O O O O O O Si O O Si O O O Si O O O Si O O O Si O O O O O Si O Si Si Si Si Si Si O O O O O Si Si O O O Si O O Si O Si Si O O Si O Si O O O O Si O O O O O Si O O Hf O O O O O O O O Hf Hf O Hf O O Hf O O O O O O O O O Hf Hf Hf Hf Hf Hf Hf O Hf O O O O O Hf Hf Hf Hf O O O Hf O O O Hf O O O Hf O O O O O Hf Hf O O O O Hf O Hf O O O O Ge O Ge Ge Ge O O O O Ge Ge O Ge Ge Ge O Ge O O Ge O O O O O O O O O Ge O O O O", "tags": "001010011000010001111111000001010000111000110110110101100110010001101110211221221112112121212112221212111221111211212211222211222212122112121221111111111111111111111111111111111111", "positions_angstrom": [[4.132, 8.754, 6.129], [2.688, 8.373, 5.427], [0.538, 0.188, 14.48], [7.721, 10.191, 6.49], [7.706, 8.946, 12.186], [3.812, 10.216, 6.737], [1.936, 1.716, 6.248], [4.168, 2.997, 10.405], [3.852, 9.145, 12.504], [5.612, 3.394, 6.841], [0.353, 2.418, 8.337], [10.269, 0.332, 6.843], [8.254, 7.881, 8.664], [9.421, 2.764, 10.502], [8.756, 3.938, 8.1], [3.432, 5.638, 8.547], [9.342, 2.672, 8.931], [1.893, 1.698, 10.799], [3.826, 5.379, 17.596], [6.845, 2.801, 10.824], [3.505, 7.721, 11.837], [5.763, 5.129, 10.514], [8.806, 3.633, 12.709], [1.284, 6.327, 10.123], [0.407, 1.832, 6.799], [3.043, 1.366, 8.517], [9.001, 9.326, 8.647], [4.945, 4.82, 6.418], [0.233, 7.231, 5.749], [9.876, 7.46, 11.756], [9.237, 6.753, 6.187], [3.437, 7.77, 10.194], [8.638, 3.799, 6.473], [2.546, 6.866, 9.172], [3.883, 5.871, 6.992], [1.753, 7.31, 6.274], [0.759, 6.587, 11.666], [10.32, 3.979, 13.275], [4.246, 0.433, 10.676], [9.83, 2.774, 5.972], [2.514, 5.866, 6.097], [5.71, 3.415, 8.445], [1.03, 2.907, 13.012], [1.737, 1.604, 12.403], [7.04, 8.724, 6.271], [5.828, 4.329, 12.956], [0.818, 0.356, 12.897], [8.46, 1.379, 8.453], [5.636, 3.585, 10.046], [8.303, 1.127, 12.278], [4.424, 7.41, 7.017], [8.258, 7.531, 11.664], [5.634, 8.903, 5.467], [5.906, 5.676, 12.039], [8.249, 2.591, 11.608], [9.16, 6.843, 7.81], [8.917, 5.226, 5.759], [3.341, 1.643, 10.06], [7.891, 7.359, 10.103], [3.354, 1.25, 6.948], [6.888, 8.104, 7.793], [0.382, 5.274, 12.51], [7.098, 3.296, 6.176], [4.581, 2.198, 6.437], [8.854, 0.055, 7.603], [8.298, 7.456, 14.87], [8.979, 8.936, 17.108], [1.863, 7.658, 7.894], [7.352, 6.361, 12.335], [4.672, 6.691, 12.308], [4.275, 0.184, 12.286], [8.114, 7.74, 5.524], [9.171, 1.585, 25.518], [9.028, 2.698, 15.942], [8.166, 5.097, 21.957], [6.362, 1.583, 25.569], [9.172, 5.087, 25.516], [2.499, 6.673, 20.088], [1.432, 3.334, 23.757], [3.927, 8.584, 25.52], [5.78, 0.361, 20.785], [0.098, 8.635, 21.598], [3.99, 10.224, 21.462], [10.466, 10.332, 25.145], [1.269, 5.304, 18.402], [4.182, 3.42, 21.425], [3.922, 1.59, 25.514], [5.246, 8.495, 21.659], [7.799, 1.585, 24.046], [3.276, 1.582, 21.79], [3.963, 6.833, 23.56], [8.034, 8.637, 21.885], [9.177, 8.586, 25.519], [5.959, 3.072, 20.371], [10.233, 7.064, 19.588], [3.919, 5.088, 25.52], [6.361, 5.083, 25.57], [3.956, 3.341, 23.56], [7.167, 1.539, 20.055], [5.216, 6.834, 25.145], [6.775, 5.072, 20.261], [2.55, 5.085, 24.044], [9.72, 3.271, 21.474], [9.312, 6.933, 21.448], [4.024, 6.828, 21.465], [6.682, 3.334, 23.756], [10.468, 6.834, 25.141], [7.796, 6.868, 20.022], [3.109, 9.614, 19.597], [8.017, 1.632, 21.838], [1.088, 1.034, 17.929], [9.208, 3.333, 23.562], [9.708, 5.355, 18.57], [1.31, 8.401, 19.911], [7.798, 5.085, 24.045], [6.633, 8.583, 20.241], [9.211, 10.333, 23.561], [1.112, 5.085, 25.567], [0.218, 5.188, 21.23], [9.626, 10.464, 21.446], [1.111, 1.583, 25.573], [6.368, 8.586, 25.571], [6.685, 10.333, 23.753], [5.211, 3.335, 25.143], [2.72, 8.584, 21.882], [5.307, 5.207, 21.67], [6.687, 6.836, 23.759], [5.219, 10.333, 25.144], [1.435, 10.335, 23.757], [3.961, 10.331, 23.562], [0.164, 1.517, 22.016], [9.211, 6.836, 23.559], [10.054, 3.424, 17.59], [2.554, 8.586, 24.046], [2.548, 1.585, 24.046], [6.214, 5.657, 15.346], [2.762, 5.019, 21.953], [1.438, 6.836, 23.751], [8.788, 5.636, 16.904], [10.462, 3.333, 25.146], [7.695, 10.194, 14.737], [7.803, 8.585, 24.047], [1.118, 8.583, 25.568], [5.268, 6.914, 19.704], [2.163, 5.755, 15.836], [10.044, 4.027, 14.856], [4.11, 9.418, 18.128], [6.555, 7.449, 17.197], [1.821, 4.921, 20.232], [6.002, 4.075, 14.663], [8.849, 9.028, 15.354], [0.844, 3.248, 20.045], [3.251, 1.274, 12.944], [3.266, 3.954, 19.802], [5.71, 0.449, 12.963], [2.299, 6.595, 17.441], [2.378, 1.212, 16.738], [10.476, 9.924, 19.416], [7.345, 10.402, 13.034], [5.308, 6.426, 17.953], [0.181, 2.276, 18.746], [9.403, 1.713, 19.876], [9.135, 10.213, 18.268], [3.837, 0.38, 17.196], [6.323, 5.012, 18.305], [7.529, 6.506, 16.104], [5.742, 9.46, 18.627], [1.936, 0.392, 15.284], [3.939, 7.748, 17.446], [2.375, 2.956, 16.745], [9.979, 1.242, 15.087], [8.039, 10.075, 19.708], [1.451, 8.043, 17.853], [8.585, 4.1, 19.732], [4.375, 3.637, 15.154], [3.214, 4.37, 16.194], [8.535, 1.199, 17.558], [2.029, 7.31, 12.38], [10.444, 9.199, 14.696], [7.192, 2.978, 15.247]]}, "structure_after_r2SCAN": {"cell_angstrom": [10.5, 10.5, 31.0], "elements": "Si O Si O O O O O O Si O O Si O O O Si O O O Si O O O Si O O O O O Si O Si Si Si Si Si Si O O O O O Si Si O O O Si O O Si O Si Si O O Si O Si O O O O Si O O O O O Si O O Hf O O O O O O O O Hf Hf O Hf O O Hf O O O O O O O O O Hf Hf Hf Hf Hf Hf Hf O Hf O O O O O Hf Hf Hf Hf O O O Hf O O O Hf O O O Hf O O O O O Hf Hf O O O O Hf O Hf O O O O Ge O Ge Ge Ge O O O O Ge Ge O Ge Ge Ge O Ge O O Ge O O O O O O O O O Ge O O O O", "tags": "001010011000010001111111000001010000111000110110110101100110010001101110211221221112112121212112221212111221111211212211222211222212122112121221111111111111111111111111111111111111", "positions_angstrom": [[4.132, 8.754, 6.129], [2.688, 8.373, 5.427], [0.426, 0.29, 14.646], [7.721, 10.191, 6.49], [7.735, 8.848, 12.338], [3.812, 10.216, 6.737], [1.936, 1.716, 6.248], [4.133, 2.952, 10.406], [3.762, 9.105, 12.525], [5.612, 3.394, 6.841], [0.353, 2.418, 8.337], [10.269, 0.332, 6.843], [8.254, 7.881, 8.664], [9.385, 2.776, 10.504], [8.756, 3.938, 8.1], [3.432, 5.638, 8.547], [9.342, 2.672, 8.931], [1.872, 1.594, 10.868], [3.618, 5.427, 17.842], [6.802, 2.769, 10.85], [3.483, 7.67, 11.856], [5.718, 5.074, 10.568], [8.784, 3.472, 12.779], [1.268, 6.325, 10.08], [0.407, 1.832, 6.799], [3.043, 1.366, 8.517], [9.001, 9.326, 8.647], [4.945, 4.82, 6.418], [0.233, 7.231, 5.749], [9.881, 7.4, 11.777], [9.237, 6.753, 6.187], [3.427, 7.748, 10.216], [8.638, 3.799, 6.473], [2.546, 6.866, 9.172], [3.883, 5.871, 6.992], [1.753, 7.31, 6.274], [0.747, 6.518, 11.621], [10.309, 3.928, 13.225], [4.211, 0.388, 10.694], [9.83, 2.774, 5.972], [2.514, 5.866, 6.097], [5.71, 3.415, 8.445], [1.016, 2.842, 13.063], [1.727, 1.52, 12.484], [7.04, 8.724, 6.271], [5.758, 4.349, 13.073], [0.833, 0.292, 13.071], [8.46, 1.379, 8.453], [5.6, 3.546, 10.052], [8.267, 1.011, 12.167], [4.424, 7.41, 7.017], [8.264, 7.477, 11.691], [5.634, 8.903, 5.467], [5.891, 5.638, 12.083], [8.217, 2.515, 11.599], [9.16, 6.843, 7.81], [8.917, 5.226, 5.759], [3.303, 1.594, 10.079], [7.889, 7.4, 10.122], [3.354, 1.25, 6.948], [6.888, 8.104, 7.793], [0.335, 5.138, 12.323], [7.098, 3.296, 6.176], [4.581, 2.198, 6.437], [8.854, 0.055, 7.603], [8.059, 7.59, 15.064], [8.627, 8.993, 17.296], [1.863, 7.658, 7.894], [7.371, 6.273, 12.323], [4.692, 6.699, 12.33], [4.242, 0.125, 12.301], [8.114, 7.74, 5.524], [8.934, 1.632, 25.832], [9.01, 2.939, 15.856], [7.92, 5.111, 22.248], [6.126, 1.63, 25.883], [8.935, 5.135, 25.83], [2.207, 6.683, 20.4], [1.196, 3.381, 24.071], [3.691, 8.631, 25.834], [5.507, 0.307, 21.161], [-0.171, 8.67, 21.885], [3.679, 10.246, 21.785], [10.23, 10.379, 25.459], [1.081, 5.396, 18.6], [3.893, 3.476, 21.745], [3.686, 1.637, 25.828], [4.946, 8.515, 21.995], [7.563, 1.632, 24.36], [3.026, 1.622, 22.126], [3.727, 6.88, 23.874], [7.788, 8.756, 22.178], [8.941, 8.633, 25.833], [5.682, 3.126, 20.685], [9.957, 7.041, 19.892], [3.683, 5.135, 25.834], [6.124, 5.13, 25.884], [3.72, 3.388, 23.874], [6.834, 1.55, 20.477], [4.98, 6.882, 25.459], [6.51, 5.157, 20.526], [2.314, 5.133, 24.358], [9.421, 3.393, 21.695], [9.042, 6.976, 21.74], [3.744, 6.843, 21.77], [6.446, 3.382, 24.07], [10.232, 6.882, 25.455], [7.469, 6.983, 20.411], [2.831, 9.644, 19.897], [7.722, 1.618, 22.2], [1.082, 1.258, 18.404], [8.972, 3.38, 23.876], [9.518, 5.365, 18.73], [1.045, 8.409, 20.209], [7.562, 5.132, 24.359], [6.321, 8.674, 20.577], [8.974, 10.38, 23.875], [0.876, 5.132, 25.881], [0.021, 5.213, 21.623], [9.358, 10.512, 21.755], [0.875, 1.631, 25.887], [6.132, 8.633, 25.885], [6.449, 10.381, 24.067], [4.975, 3.382, 25.457], [2.434, 8.619, 22.188], [5.05, 5.262, 21.944], [6.45, 6.883, 24.073], [4.982, 10.38, 25.458], [1.199, 10.382, 24.071], [3.725, 10.378, 23.876], [-0.123, 1.603, 22.189], [8.975, 6.883, 23.873], [9.766, 3.542, 17.642], [2.318, 8.633, 24.359], [2.312, 1.632, 24.36], [6.062, 5.788, 15.44], [2.546, 5.062, 22.274], [1.202, 6.884, 24.065], [8.582, 5.816, 17.1], [10.226, 3.38, 25.46], [7.616, 10.315, 14.786], [7.567, 8.632, 24.36], [0.882, 8.63, 25.882], [4.974, 6.99, 19.978], [2.004, 5.902, 16.047], [10.047, 4.208, 14.798], [3.824, 9.499, 18.416], [6.244, 7.523, 17.396], [1.502, 4.94, 20.458], [5.854, 4.196, 14.803], [8.677, 9.134, 15.532], [0.294, 3.458, 20.046], [3.25, 1.215, 13.002], [2.902, 3.905, 20.128], [5.691, 0.355, 12.943], [2.07, 6.698, 17.678], [2.17, 1.354, 17.047], [10.232, 9.978, 19.719], [7.334, 10.359, 13.057], [5.054, 6.504, 18.23], [-0.337, 2.246, 18.811], [8.938, 1.874, 20.123], [8.95, 10.16, 18.527], [3.614, 0.462, 17.474], [6.1, 5.11, 18.571], [7.289, 6.65, 16.314], [5.452, 9.525, 18.928], [1.728, 0.552, 15.57], [3.656, 7.827, 17.74], [2.163, 3.082, 16.812], [9.83, 1.426, 14.987], [7.74, 10.157, 19.865], [1.162, 8.105, 18.141], [8.326, 4.319, 19.958], [4.232, 3.792, 15.331], [3.047, 4.5, 16.377], [8.994, 1.199, 17.694], [2.026, 7.175, 12.383], [10.303, 9.329, 14.984], [7.099, 3.148, 15.394]]}, "run_times": ["melt and quench of 2 cells with the learned potential PET-MAD, 64 runs (180 atoms): 3,212 to 9,440 s each on 4 vCPUs (AMD EPYC, Intel Xeon).", "r²SCAN relaxation, 128 runs (180 atoms): 86 to 940 s each on 16 vCPUs (AMD EPYC, Intel Xeon).", "HSE06 single point, 4 runs (180 atoms): 495 to 1,134 s each on 16 vCPUs (AMD EPYC)."]}